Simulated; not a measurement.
{"formula": "C4H6N6O3", "space_group": "C2/c", "property": "refractive index and optical absorption", "method": {"name": "r²SCAN+rVV10 by independent particles, moved to HSE06's gap, without excitons, local fields, phonons or spin–orbit coupling", "program": "dft", "known_error": "In our tests on three crystals of molecules or rare-gas atoms the refractive index was 6 to 9% too high, partly because their relaxed cells are denser than the measured ones."}, "notes": ["Local fields, which are strong in a molecule or a molecular ion, would lower the index most along its bonds, and can halve the birefringence, though they hardly changed a carbonate's.", "The onsets rest on HSE06's gap, which is too narrow in such crystals, and leave out excitons, which lower a real edge and so take back much of that error, or reverse it. In our two tests, that gap lay 0.3 and 0.4 eV above the measured edge of absorption.", "The remaining notes are on the crystal's structure and ground state.", "In a crystal of molecules, the gap in r²SCAN+rVV10 was typically 35 to 45% narrower than by G₀W₀ in our tests."], "values": {"refractive_index_at_long_wavelengths": 1.81, "electronic_permittivity": 3.29, "refractive_index_at_589_nm": 1.89, "refractive_index_at_589_nm_by_polarisation": {"nearly perpendicular to the ab plane": 1.59, "at 3° from a": 1.83, "along b": 2.21}, "birefringence_at_long_wavelengths": 0.508, "birefringence_at_589_nm": 0.621, "abbe_number": 12, "onset_of_direct_absorption_at_1_per_μm_eV": 3.46, "onset_above_band_gap_eV": 0.02, "onset_of_direct_absorption_at_10_per_μm_eV": 3.5, "direct_absorption_at_589_nm_per_μm": 0, "efficiency_of_an_ideal_solar_cell_0.5_μm_thick_by_direct_absorption_percent": 1.4}, "structure": {"cell": {"a": 12.711, "b": 8.896, "c": 6.804, "beta": 114.67}, "sites": [["C", "8f", 0.054, 0.126, 0.2401], ["C", "8f", 0.1203, 0.2455, 0.1958], ["H", "8f", 0.0698, 0.4596, 0.4623], ["H", "8f", 0.2266, 0.202, 0.8134], ["H", "8f", 0.2327, 0.3836, 0.7201], ["O", "4e", 0, 0.8992, 0.25], ["O", "8f", 0.1282, 0.4617, 0.0393], ["N", "8f", 0.0623, 0.3659, 0.1073], ["N", "8f", 0.0855, 0.0138, 0.7377], ["N", "8f", 0.2298, 0.2177, 0.2269]], "relaxed_in": "r²SCAN+rVV10", "starting_structure": "a measured one from the Crystallography Open Database"}, "ground_state": {"method": "r²SCAN+rVV10", "program": "dft", "energy_above_hull_meV_per_atom": 453, "magnetic_order": "none"}, "notes_on_the_results": {"notes": ["Every transition is moved up by 0.99 eV, which makes the least direct gap 3.46 eV, as in HSE06. That is also its band gap, to within 0.02 eV.", "The transition across r²SCAN+rVV10's least direct gap, at Γ, is forbidden or nearly so: its Kane energy 2|p|²/m is under 0.01 eV. The first transition at that point whose mean Kane energy is 1 eV or more lies 2.55 eV higher. But absorption is strong just above that gap, so the transition across the least direct gap doesn't describe the edge.", "The polarisations' onsets lie close together: their spread, from where one reaches 1 per μm to where all do, is 0.05 eV.", "Up to 10 eV, the mean ε₂, smoothed by 0.1 eV, has 5 peaks, of which the lowest in energy and the most prominent are 3.8 at 3.6 eV, 2.0 at 4.5 eV, 2.5 at 5.9 eV and 4.1 at 6.7 eV.", "The remaining notes are on the crystal's structure and ground state.", "Its volume ends 6% smaller than in the measured structure from which it began. The calculation leaves out thermal and zero-point expansion."]}, "run_times": {"this_property": ["HSE06 single point with band energies (38 atoms, 30 k-points, bands at 5 k-points): 21 s on 16 vCPUs (AMD EPYC).", "r²SCAN+rVV10 single point with independent-particle optics (38 atoms, 48 k-points, 12-point k-mesh for the optics, 158 bands, k·p interpolation between the k-points): 21 s on 16 vCPUs (AMD EPYC).", "r²SCAN+rVV10 single point with independent-particle optics (38 atoms, 48 k-points, 1 k-point for the optics, 49 empty bands): 15 s on 16 vCPUs (AMD EPYC).", "Together these used 15 vCPU-minutes."]}}